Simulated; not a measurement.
{"material": "amorphous Al₂SiO₅", "defect": "C in place of Si", "method": "These results are calculated by density functional theory, in the hybrid HSE06 unless a key names another functional. The film is modelled by 6 periodic cells, with no surface, which were chosen from 8 for a low energy, a wide gap and few dangling bonds. First the learned potential PET-MAD-S 1.6 quenched them from the melt at about 70 K/ps, with springs to keep hot anions from pairing. r²SCAN then aged each by keeping whichever of over 100 local disturbances lowered it, and r²SCAN+rVV10 relaxed it to zero stress. Plain r²SCAN then relaxed its atoms once more. Each site is a random Si atom of a cell. The film only relaxes about the defect, and isn't melted or annealed with it, so an impurity that was there during growth may be bonded otherwise. Our plane-wave PAW DFT code relaxed each charge at fixed volume and spin, first in r²SCAN (500 eV) from distorted starts and from the neighbouring charges' structures, and then in HSE06 (450 eV) from the best of those, at the k-point (¼, ¼, ¼), with Γ too for the band edges. Spin–orbit coupling and zero-point motion are left out. Charged cells have Kumagai and Oba's correction, and vertical levels that of Gake et al., both in our own code, with the film's dielectric constants from perturbation theory in r²SCAN, at Γ in one to three of its cells.", "known_error": "In our tests, mostly on vacancies, H and main-group guests in oxides and nitrides, a site's thermodynamic level in HSE06 moved by 0.05 eV in VASP at the same structures (root mean square), by 0.2 in a cell four times as large, and by 0.2 with 60% more starts, which moved a mean of six sites by 0.1. Most hardly moved, and a few by 1 eV or more. Those starts moved HSE06's vertical levels by 0.4 eV, and formation energies in both HSE06 and r²SCAN by 0.2, apart from two sites in Si₃N₄. Where we compared them, HSE06's gaps of such cells lay from about 1.5 eV under measured ones (SiO₂ and AlN) to about 1 over (Nb₂O₅), so whether a level near an edge is in a real film's gap isn't settled.", "check_against_measurements": "In HSE06, eleven vertical levels in amorphous oxides were 0.9 eV from measured absorption, photoemission and detrapping energies (root mean square), which misses our bar of 0.6, though an absorption also has the attraction that these leave out. The error in a change was 1.2 eV, against 2.1 for predicting none. HSE06's thermodynamic levels in two silicate glasses failed against redox potentials in melts: under 80% of pairs were in order, and changes were worse than predicting none. A melt compensates each charge and these cells don't, and the errors follow the defect's charge, by about 1 eV for each unit.", "warnings": ["Some of these results are doubtful; see the notes after them."], "definitions": "A level is the Fermi level at which two relaxed charges are equal in energy, whatever barrier lies between them. A vertical level keeps the atoms of its first charge, and has no attraction between electron and hole. Each method's edges are its own highest filled and lowest empty levels of the same cell with nothing added. They can be tail states, and they and the film's own traps can lie on the miscoordinated atoms that a fast quench leaves. U is the level at which a charge gains an electron less that at which it loses one. It is given only at sites where every carrier is on or beside the defect, and the spin on the C changes in both steps with no bond between anions made or broken, so its mean needn't be the difference of the mean levels. A carrier counts as spread if under about half of it lies in a sphere of 15 atoms' volume. So small a cell can't hold a shallow, hydrogen-like state. A state with no unpaired electron is spin-restricted. Each method has its own state of each charge, which is the lowest that it found, except that one with a spread carrier has to be 0.7 eV lower to count, and one with a carrier trapped elsewhere 0.5 eV. Charges that weren't tried can be lower, as the film itself can trap further carriers. A bond is any contact within 0.45 Å of the covalent radii's sum that no third atom bridges at over 80°. Formation energies have the Fermi level at the method's own valence edge, and exchange atoms with graphite and Si. They leave out what the glass itself gained, where undoing the defect shows a gain. If the C held all the change, its formal valence would be the charge plus 4. An atom's spin or share is that in its Voronoi cell.", "charges_tried": ["+1", "0", "−1", "−2"], "site": "1 of 6", "place_angstrom": [0.11, 6.65, 5.99], "bonds_of_the_Si_that_was_there_in_r2scan": "O at 1.59, O at 1.61, O at 1.64, O at 1.64 Å", "the_host_cells_atoms_by_number_of_bonds_in_r2scan": {"Al": {"4": 12, "5": 13, "6": 3}, "O": {"2": 24, "3": 45, "4": 1}, "Si": {"4": 14}}, "structure_before_relaxing_made_from_the_r2scan_host": {"lattice_angstrom": [[10.888, -0.079, 0.118], [-0.082, 11.377, -0.015], [0.118, -0.008, 10.495]], "positions_angstrom": {"Al1": [5.5, 3.49, 6.56], "Al2": [3.25, 6.73, 4.83], "Al3": [6.66, 0.63, 7.4], "Al4": [4.6, 1.28, 4.13], "Al5": [5.58, 9.27, 8.54], "Al6": [2.95, 8.2, 7.09], "Al7": [7.07, 10.8, 4.66], "Al8": [3.41, 3.93, 8.96], "Al9": [7.32, 7.3, 9.79], "Al10": [5.55, 6.61, 2.05], "Al11": [2.22, 10.09, 4.27], "Al12": [3.29, 8.35, 0.02], "Al13": [9.61, 1.82, 4.29], "Al14": [3.8, 2.05, 1.01], "Al15": [4.62, 9.95, 5.51], "Al16": [9.02, 7.96, 2.28], "Al17": [9.33, 3.24, 0.22], "Al18": [4.74, 3.98, 3.48], "Al19": [0.73, 3.46, 8.5], "Al20": [0.29, 7.69, 0.63], "Al21": [0.45, 5.85, 3.08], "Al22": [9.62, 0.6, 8.81], "Al23": [5.57, 4.76, 10.39], "Al24": [9.42, -0.14, 6.18], "Al25": [1.47, 1.46, 10.24], "Al26": [2.8, 3.67, 5.83], "Al27": [2.96, 6.21, 1.85], "Al28": [4.69, -0.07, 9.98], "O29": [5.91, 11.35, 5.91], "O30": [1.87, 6.25, 0.49], "O31": [9.1, 10.78, 9.96], "O32": [1.72, 8.86, 0.59], "O33": [4.51, 9.3, 7.14], "O34": [0.99, 4.33, 2.47], "O35": [4.35, 5.15, 2.04], "O36": [3.22, 8.73, 5.03], "O37": [10.42, 9.11, 1.55], "O38": [6.43, 4.31, 2.99], "O39": [10.54, 5.6, 7.31], "O40": [1.7, 6.98, 6.1], "O41": [3.65, 11.17, 4.59], "O42": [5.31, 0.79, 0.88], "O43": [8.51, 4.02, 7.63], "O44": [0.67, 11.32, 0.34], "O45": [1.83, 0.62, 6.98], "O46": [5.75, 11.18, 8.64], "O47": [1.2, 3.31, 6.74], "O48": [8.55, 3.14, 4.03], "O49": [3.86, 3.46, 7.25], "O50": [7.46, 1.96, 1.91], "O51": [10.23, 4.3, 9.44], "O52": [8.65, 0.37, 4.58], "O53": [5.95, 7.41, 8.39], "O54": [0.13, 1.73, 8.78], "O55": [10.65, 5.82, 4.75], "O56": [7.1, 9.13, 9.48], "O57": [8.29, 8.26, 0.65], "O58": [6.04, 5.1, 6.8], "O59": [0.31, 7.16, 9.46], "O60": [4.07, 7.54, 1.37], "O61": [4.59, 5.35, 8.96], "O62": [3.29, 0.87, 10.16], "O63": [10.76, 2.5, 0.82], "O64": [1.71, 10.34, 2.67], "O65": [2.11, 6.65, 3.3], "O66": [5.18, 2.76, 5.01], "O67": [10.33, 6.69, 2.04], "O68": [6.23, 6.29, 0.43], "O69": [0.82, 10.29, 5.3], "O70": [8.49, 6.39, 8.93], "O71": [5.0, 6.9, 3.96], "O72": [6.0, 9.29, 4.45], "O73": [4.32, 2.37, 2.73], "O74": [2.09, 2.12, 1.46], "O75": [2.94, 7.51, 8.95], "O76": [10.37, 10.71, 7.55], "O77": [4.47, 9.56, 9.96], "O78": [8.22, 9.8, 5.94], "O79": [1.95, 5.09, 8.53], "O80": [2.09, 2.92, 9.43], "O81": [8.64, 4.15, 1.52], "O82": [7.24, 10.61, 1.37], "O83": [10.53, 1.4, 5.81], "O84": [4.4, 3.42, 10.45], "O85": [9.08, 8.65, 3.85], "O86": [10.01, 7.87, 6.25], "O87": [4.07, 6.78, 6.61], "O88": [3.51, 4.82, 4.71], "O89": [7.44, 7.35, 5.41], "O90": [6.46, 2.4, 7.64], "O91": [2.37, 2.19, 4.96], "O92": [6.1, 0.36, 3.41], "O93": [8.39, 0.65, 7.43], "O94": [6.95, 4.0, 9.73], "O95": [1.82, 9.41, 7.62], "O96": [7.05, 7.41, 2.75], "O97": [10.97, 1.81, 3.29], "O98": [8.54, 2.11, 9.55], "Si99": [5.19, 6.17, 7.63], "Si100": [6.59, 0.62, 1.87], "Si101": [9.37, 5.23, 8.34], "Si102": [1.21, 1.78, 6.04], "Si103": [7.61, 3.11, 8.62], "Si104": [8.76, 8.36, 5.39], "Si105": [0.76, 2.8, 2.06], "Si106": [6.39, 7.7, 4.22], "Si107": [1.0, 10.53, 6.9], "Si108": [7.76, 3.45, 2.67], "Si109": [1.74, 6.44, 9.34], "Si110": [7.97, 9.81, 0.13], "Si111": [0.88, 10.13, 1.33], "C112": [0.11, 6.65, 5.99]}}, "gap_in_hse06_ev": 5.77, "gap_in_r2scan_ev": 4.63, "levels": [{"charges": "+1/0", "above_valence_edge_in_hse06_ev": 0.64, "below_conduction_edge_in_hse06_ev": 5.13, "above_valence_edge_in_r2scan_ev": -0.15, "notes_on_hse06": ["Here the spin changes on the atoms beside the C, and hardly on the C itself."]}, {"charges": "0/−1", "above_valence_edge_in_hse06_ev": 5.12, "below_conduction_edge_in_hse06_ev": 0.66, "above_valence_edge_in_r2scan_ev": 4.14}, {"charges": "−1/−2", "above_valence_edge_in_hse06_ev": 2.81, "below_conduction_edge_in_hse06_ev": 2.97, "above_valence_edge_in_r2scan_ev": 1.86}, {"charges": "0/−2", "above_valence_edge_in_hse06_ev": 3.96, "below_conduction_edge_in_hse06_ev": 1.81, "above_valence_edge_in_r2scan_ev": 3.0}], "vertical_levels": [{"from_charge": "+1", "to_charge": "0", "above_valence_edge_in_hse06_ev": 2.91, "below_conduction_edge_in_hse06_ev": 2.86}, {"from_charge": "−1", "to_charge": "0", "above_valence_edge_in_hse06_ev": 1.6, "below_conduction_edge_in_hse06_ev": 4.17}, {"from_charge": "−1", "to_charge": "−2", "above_valence_edge_in_hse06_ev": 7.05, "below_conduction_edge_in_hse06_ev": -1.27, "notes_on_hse06": ["Here it lies within the conduction band."]}], "u_by_charge_in_hse06_ev": {"−1": -2.31}, "states_in_hse06": [{"charge": "+1", "unpaired_electrons": 1, "carriers": "on or beside the defect", "lowest_of_the_charges_tried_at_fermi_levels": "below 0.64 eV", "formation_energy_in_r2scan_ev": 6.83, "correction_included_in_hse06_ev": 0.18, "bonds_of_the_added_C": "O at 1.26, O at 1.27, O at 1.30 Å", "atoms_with_most_spin": [{"atom": "O86", "spin": 0.9, "from_the_added_atom_angstrom": 2.6, "bonds": "Si at 1.64 Å"}], "other_minima": [{"uncorrected_energy_over_this_in_hse06_ev": -0.35, "unpaired_electrons": 1, "carriers": "some trapped elsewhere in the film"}, {"uncorrected_energy_over_this_in_hse06_ev": 0.15, "unpaired_electrons": 1}, {"uncorrected_energy_over_this_in_hse06_ev": 0.77, "unpaired_electrons": 1}], "unpaired_electrons_tried_in_either_method": [1], "starts": {"HSE06": 4, "r²SCAN": 14}, "largest_force_ev_per_angstrom": 0.016, "relaxed_positions_of_atoms_that_moved_over_0.15_angstrom": {"Al6": [3.07, 8.3, 7.2], "O34": [0.89, 4.29, 2.64], "O36": [3.11, 8.66, 5.19], "O39": [10.58, 5.77, 7.14], "O40": [1.56, 6.43, 6.01], "O43": [8.56, 4.08, 7.47], "O48": [8.67, 3.21, 3.92], "O51": [10.26, 4.33, 9.27], "O55": [10.64, 5.79, 4.94], "O63": [10.75, 2.64, 0.77], "O81": [8.54, 4.18, 1.4], "O85": [9.17, 8.43, 3.97], "O86": [9.67, 8.01, 6.66], "O89": [7.29, 7.39, 5.44], "O94": [7.0, 4.09, 9.56], "O97": [10.95, 1.69, 3.18], "Si101": [9.41, 5.28, 8.2], "Si103": [7.67, 3.17, 8.48], "Si104": [8.61, 8.35, 5.45], "C112": [0.36, 6.06, 5.92]}}, {"charge": "0", "unpaired_electrons": 0, "lowest_of_the_charges_tried_at_fermi_levels": "above 0.64 eV and below 3.96 eV", "formation_energy_in_r2scan_ev": 6.67, "bonds_of_the_added_C": "O at 1.35, O at 1.39, O at 1.41, O at 1.43 Å", "other_minima": [{"uncorrected_energy_over_this_in_hse06_ev": 0.23, "unpaired_electrons": 0}], "unpaired_electrons_tried_in_either_method": [0], "starts": {"HSE06": 3, "r²SCAN": 17}, "largest_force_ev_per_angstrom": 0.015, "relaxed_positions_of_atoms_that_moved_over_0.15_angstrom": {"Al21": [0.46, 5.92, 3.26], "O34": [0.87, 4.35, 2.67], "O39": [10.63, 5.79, 7.18], "O40": [1.47, 7.02, 6.14], "O43": [8.56, 4.11, 7.47], "O51": [10.23, 4.37, 9.29], "O55": [10.72, 6.01, 4.96], "O63": [10.77, 2.68, 0.79], "O74": [2.08, 2.28, 1.45], "O81": [8.54, 4.15, 1.4], "O86": [10.17, 7.79, 6.24], "O87": [3.92, 6.75, 6.63], "O94": [6.97, 4.11, 9.54], "Si101": [9.43, 5.35, 8.16], "Si103": [7.67, 3.2, 8.47]}}, {"charge": "−1", "unpaired_electrons": 1, "carriers": "on or beside the defect", "formation_energy_in_r2scan_ev": 10.81, "correction_included_in_hse06_ev": 0.25, "bonds_of_the_added_C": "O at 1.36, O at 1.36, O at 1.36 Å", "atoms_with_most_spin": [{"atom": "C112", "spin": 0.67}], "unpaired_electrons_tried_in_either_method": [1], "starts": {"HSE06": 1, "r²SCAN": 18}, "largest_force_ev_per_angstrom": 0.045, "relaxed_positions_of_atoms_that_moved_over_0.15_angstrom": {"Al1": [5.23, 3.53, 6.48], "Al2": [3.41, 6.49, 4.81], "Al4": [4.75, 1.2, 4.1], "Al6": [3.01, 8.42, 7.11], "Al8": [3.29, 4.03, 8.94], "Al10": [5.73, 6.61, 2.01], "Al12": [3.28, 8.2, 0.01], "Al16": [9.27, 7.97, 2.3], "Al18": [4.88, 3.84, 3.48], "Al20": [0.66, 7.57, 0.87], "Al21": [0.93, 5.87, 3.52], "Al26": [2.44, 4.11, 5.72], "Al27": [3.23, 6.31, 1.82], "O30": [2.15, 6.56, 0.56], "O32": [1.86, 9.01, 0.62], "O34": [0.98, 4.34, 2.73], "O35": [4.54, 5.13, 1.9], "O36": [3.12, 8.78, 5.19], "O37": [10.57, 9.03, 1.59], "O39": [10.18, 5.77, 7.03], "O40": [1.64, 5.63, 5.18], "O43": [8.34, 3.99, 7.54], "O44": [0.61, 11.42, 0.49], "O45": [1.8, 0.89, 6.97], "O47": [0.92, 3.45, 6.82], "O48": [8.69, 3.13, 3.92], "O49": [3.6, 3.69, 7.15], "O51": [10.1, 4.33, 9.29], "O54": [0.0, 1.8, 8.95], "O55": [10.3, 7.67, 5.82], "O58": [5.89, 5.11, 6.84], "O59": [0.24, 7.18, 9.74], "O60": [4.35, 7.62, 1.37], "O61": [4.46, 5.43, 9.04], "O63": [10.81, 2.74, 0.84], "O65": [2.46, 6.79, 3.26], "O66": [5.29, 2.61, 5.0], "O67": [10.67, 6.74, 2.49], "O69": [0.81, 10.42, 5.38], "O75": [2.85, 7.64, 8.83], "O78": [8.4, 9.72, 6.03], "O79": [1.78, 5.15, 8.66], "O81": [8.57, 4.11, 1.37], "O86": [11.9, 7.21, 7.37], "O87": [3.86, 6.77, 6.64], "O88": [3.88, 4.71, 4.67], "O89": [7.6, 7.31, 5.42], "O90": [6.28, 2.4, 7.61], "O91": [2.12, 2.54, 4.93], "O94": [6.8, 4.03, 9.67], "O95": [2.06, 9.79, 7.65], "O96": [7.18, 7.31, 2.8], "Si99": [5.04, 6.18, 7.67], "Si101": [9.19, 5.21, 8.2], "Si102": [1.1, 2.02, 6.04], "Si103": [7.44, 3.12, 8.57], "Si107": [1.07, 10.77, 6.95], "Si109": [1.46, 6.73, 8.81], "C112": [-0.29, 7.14, 6.88]}}, {"charge": "−2", "unpaired_electrons": 0, "carriers": "on or beside the defect", "lowest_of_the_charges_tried_at_fermi_levels": "above 3.96 eV", "formation_energy_in_r2scan_ev": 12.67, "correction_included_in_hse06_ev": 0.93, "bonds_of_the_added_C": "O at 1.24, O at 1.29, Si at 1.95 Å", "unpaired_electrons_tried_in_either_method": [0, 2], "starts": {"HSE06": 1, "r²SCAN": 31}, "largest_force_ev_per_angstrom": 0.039, "relaxed_positions_of_atoms_that_moved_over_0.15_angstrom": {"Al1": [5.36, 3.51, 6.44], "Al2": [3.49, 6.28, 4.9], "Al6": [3.0, 8.39, 7.04], "Al7": [6.96, 10.87, 4.53], "Al10": [5.53, 6.79, 1.95], "Al12": [3.12, 8.3, -0.03], "Al13": [9.69, 1.41, 4.2], "Al16": [9.4, 8.12, 2.23], "Al17": [9.55, 3.01, -0.04], "Al18": [5.07, 3.89, 3.41], "Al20": [0.59, 7.01, 0.49], "Al21": [1.02, 5.46, 3.93], "Al24": [9.54, -0.48, 6.27], "Al26": [2.68, 3.83, 5.85], "O30": [1.98, 5.96, 0.58], "O32": [1.5, 8.67, 0.61], "O33": [4.67, 9.26, 7.13], "O34": [0.85, 4.05, 2.98], "O35": [4.57, 5.18, 1.99], "O36": [3.18, 8.89, 5.2], "O37": [10.25, 9.61, 1.9], "O38": [6.71, 4.12, 2.92], "O39": [10.09, 5.73, 6.89], "O40": [1.95, 5.32, 5.41], "O44": [0.88, 11.26, 0.35], "O45": [1.84, 0.84, 7.03], "O47": [0.98, 3.28, 6.74], "O48": [8.77, 2.77, 3.76], "O50": [7.5, 1.79, 1.73], "O51": [10.22, 4.35, 9.25], "O52": [8.7, -0.04, 4.64], "O54": [-0.07, 1.89, 9.02], "O55": [10.41, 6.04, 4.76], "O59": [0.31, 6.98, 9.29], "O63": [10.88, 2.48, 0.95], "O64": [1.83, 10.18, 2.68], "O65": [2.37, 6.49, 3.39], "O66": [5.46, 2.52, 5.01], "O67": [10.43, 6.78, 1.93], "O69": [0.85, 10.35, 5.47], "O76": [10.53, 10.79, 7.74], "O78": [8.82, 9.24, 6.34], "O79": [1.9, 5.11, 8.33], "O81": [8.75, 3.91, 1.23], "O83": [10.51, 1.25, 5.78], "O85": [9.08, 8.34, 3.93], "O86": [12.37, 7.35, 7.04], "O88": [4.16, 4.56, 4.79], "O89": [7.27, 7.27, 5.42], "O93": [8.4, 0.41, 7.39], "O95": [2.23, 9.82, 7.78], "O96": [6.9, 7.55, 2.72], "O97": [11.09, 1.35, 3.24], "O98": [8.41, 2.1, 9.41], "Si103": [7.46, 3.15, 8.61], "Si104": [8.77, 7.96, 5.42], "Si105": [0.8, 2.62, 2.25], "Si107": [1.16, 10.7, 7.05], "Si108": [7.96, 3.24, 2.44], "Si109": [1.58, 6.72, 8.34], "C112": [-1.0, 6.5, 5.71]}}], "notes_on_the_results": {"warnings": ["HSE06 often shares a hole between two O in silica, as at five of our six sites of Al there, where spin resonance finds it on one."]}}